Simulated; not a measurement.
{"formula": "Sr2Au6Ga", "space_group": "Fm-3m", "property": "optical response and colour of a metal", "method": {"name": "r²SCAN", "program": "dft", "known_error": "In our tests on 21 metals, its reflectance near 633 nm missed the measured one by 4 percentage points in the median, but by 19 to 28 in copper, TiN and AuAl₂, and in an earlier test by 38 in VN."}, "notes": ["The spectrum is that of independent particles, without local fields or spin–orbit coupling. The free electrons' damping isn't calculated, but taken as 0.1 eV. The transitions between bands are smeared by 0.1 eV, and their lifetimes, which would smooth peaks and dips, are left out.", "A reflectance is a flat surface's at normal incidence, and the colour is that of its mirror reflection in daylight. They and ε are means over polarisations. The film is free-standing and has that mean ε, and the sunlight is AM1.5G. The sphere is far smaller than the wavelength, and a value for a range is a mean over photon energy. The dip is the lowest clear local minimum from 390 to 750 nm, and its place is only rough.", "r²SCAN puts the filled d bands of Au too high, so any transitions from them begin too low, in a true metal by some tenths of an eV.", "The lowest plasmon is taken as the first energy at which ε₁ rises through zero with an ε₂ under 2, or under 5 if that zero is sharp. The strongest peak of energy loss can lie far higher. Over 8 eV ε₁ often grazes zero, so the plasmon can be many eV wide, and another zero could have counted. Its energy hasn't been tested against measurement."], "values": {"unscreened_plasma_energy_of_free_electrons_eV": 6.01, "lowest_plasmon_eV": 11.01, "interband_onset_eV": null, "reflectance_percent": {"450 nm": 72, "550 nm": 67, "633 nm": 61, "650 nm": 59}, "permittivity_at_633_nm": {"ε1": -6.8, "ε2": 20}, "dip_in_reflectance": {"wavelength_nm": 670, "reflectance_percent": 58}, "interband_ε2": {"0.5 eV": 22, "0.75 eV": 32, "1 eV": 34, "1.25 eV": 28, "1.5 eV": 14, "2 eV": 20, "3 eV": 4.2, "5 eV": 4.2}, "plasmonic_quality_−ε1/ε2_at_633_nm": 0.33, "colour_CIELAB": {"L*": 86, "a*": -4, "b*": -4, "C*": 6}, "sunlight_absorbed_by_an_opaque_piece_percent": 30, "daylight_through_a_10_nm_film_percent": 23, "absorption_of_a_small_sphere_in_water_um2_per_um3": {"400 to 700 nm": 22, "700 to 1350 nm": 5.2}, "mean_interband_ε2_from_800_to_2500_nm": 28}, "structure": {"cell": {"a": 9.303}, "sites": [["Sr", "8c", 0.25, 0.25, 0.25], ["Au", "24e", 0.2776, 0, 0], ["Ga", "4a", 0, 0, 0]], "relaxed_in": "r²SCAN", "starting_structure": "a calculated one from the Alexandria database"}, "ground_state": {"method": "r²SCAN", "program": "dft", "energy_above_hull_meV_per_atom": 43, "magnetic_order": "none"}, "notes_on_the_results": {"notes": ["The mean ε₁ first rises through zero at 5.36 eV, but with an ε₂ of 3.9 that is too damped to count as a plasmon. With such a loss a zero counts only if its width is under a fifth of its energy, and this one's width is more than that energy. The lowest zero that is sharp, or has little loss, is the plasmon at 11.01 eV.", "Up to 8 eV, the mean ε₂ of the transitions between bands has local peaks of 34 at 1.0 eV, 20 at 2.0 eV and 4.5 at 4.7 eV. It is already over 1 at 0.3 eV, the lowest energy that is looked at, so no onset is given. A clear window, in which it stays under 1 just above the plasmon, is looked for only where the plasmon lies under 5 eV.", "Between 0.5 and 5 eV, a small sphere of it in water absorbs with its most prominent peak at 3.34 eV, where its cross-section for each volume is 102 μm² per μm³ and ε is −3.2 + 3.5i. The sphere's plasmon needs ε₁ near −3.5 and a small ε₂."]}, "run_times": {"this_property": ["r²SCAN single point with independent-particle optics (9 atoms, 7×7×7 k-mesh, 142 bands, k·p interpolation between the k-points): 60 s on 4 vCPUs (AMD EPYC)."]}}